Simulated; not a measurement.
{"material": "amorphous SiO₂/largely crystalline HfO₂ with an oxide layer of 50% Al and 50% W", "family": "dipole layers between amorphous silica and largely crystalline hafnia", "design": {"dopant": "Al", "codopant": "W", "share": 50}, "added_cations_1e14_per_cm2": {"Al": 3.63, "W": 3.63}, "method": "Learned potentials made this structure. NEP89 quenched the two films, and PET-MAD relaxed them, and then, with every mass set to 25 u, melted the middle of the stack at 5000 K, held it at 3200 K for 4.5 ps, cooled it to 1400 K in 9 ps and then to 100 K, and relaxed it. r²SCAN at 500 eV (PAW, Γ point, dipole correction) then relaxed it for up to 12 steps, towards 0.12 eV/Å. Atoms tagged 0 stayed where the potentials put them, and those tagged 2 moved as one body. The undoped stacks' and crystalline oxides' values were calculated beforehand in the DFT code, with the same PAW files. A threshold shift is the vacuum step of a blank, which is the same stack with a layer of HfO₂, less this stack's.", "check_against_measurements": "This method missed its check: for six elements, differences between mean shifts were 0.32 V off, where 0.25 was allowed and predicting no change gives 0.44. That supports a large change's direction, and not its size. The other quantities are unchecked. Measured with Al alone, in other stacks: +40 mV for each 10¹⁴/cm² (Suarez-Segovia et al., IEEE Electron Device Letters), and +0.12 V for 0.56 nm of its oxide (Zheng et al., IEEE Transactions on Electron Devices, 2022). No measured shift was compared for W.", "limits": "There is no silicon channel, gate metal or fixed charge, and the layer was put at the interface by hand. The potentials have no explicit long-range electrostatics. PET-MAD's energies favour large dipoles more than r²SCAN's do, so it probably exaggerates differences between layers. The slab's free faces can set its gap. The melt's height is fixed by an assumed volume for each oxide, which the added thickness mostly repeats.", "note": "This is one small glass. Its step scatters from glass to glass by 0.6 to 1.2 V, depending on the layer, so only the mean of many is a prediction. A state's shares are as the DFT code divides it among the atoms, and another division would give other shares.", "zero_of_the_shifts": "The blank only adds HfO₂ to HfO₂, which should shift nothing, yet its vacuum step lies 0.26 ± 0.05 V from that of the stack with no layer, for an unknown cause. So the zero of these shifts is unsure by about that much, and those from the blank were mostly more negative than the measured ones.", "threshold_shift_of_all_cells_V": {"mean": 0.095, "standard_error": 0.073, "cells": 124, "mean_from_the_stack_with_no_layer": 0.362}, "r2SCAN": {"vacuum_step_hafnia_less_silica_eV": -2.003, "slab_gap_eV": 3.025, "highest_filled_state_shares": {"O": 0.95, "Si": 0.0, "Hf": 0.05, "Al": 0.0, "W": 0.0}, "lowest_empty_state_shares": {"O": 0.39, "Si": 0.01, "Hf": 0.03, "Al": 0.0, "W": 0.56}, "threshold_shift_V": -0.382, "largest_force_left_eV_per_angstrom": 0.052, "dopants": {"Al": {"effective_coordination_number": 4.13, "oxygen_bond_angstrom": 1.77, "share_of_its_oxygens_on_Si": 0.47, "share_of_its_oxygens_on_Hf": 0.71}, "W": {"effective_coordination_number": 4.2, "oxygen_bond_angstrom": 1.798, "share_of_its_oxygens_on_Si": 0.12, "share_of_its_oxygens_on_Hf": 0.59}}, "Si_O_Si_bridges": 40, "oxygens_on_one_Si": 16, "O_O_bonds": 0}, "structure_from_the_learned_potentials": {"cell_angstrom": [10.5, 10.5, 30.0], "elements": "O Si Si Si O O O Si O O O Si Si O Si O Si Si Si O Si O O Si O O O Si Si O O O O O Si O O Si O O Si O O O O Si O O Si O O O O Si O Si O O O Si Si O O Si O O O O O O O O Hf O O Hf O O O O Hf O O Hf Hf O Hf O O O Hf O Hf O O O O O Hf O Hf O O O Hf O O Hf O O Hf Hf O O Hf O O O O Hf Hf O O O O Hf O Hf O O Hf O O O Hf O O O Hf O Hf O O Hf O O Al O Al O O W O W O O O O O O O O Al W O W O O Al O", "tags": "11100011111001000110111001011001110001011000001100101011000001110010000121212211121221122211111221212111221211112122221122111122221211222222112111111111111111111111111111", "positions_angstrom": [[3.824, 3.405, 12.865], [4.082, 4.344, 11.575], [6.353, 7.487, 9.387], [1.159, 3.825, 6.177], [6.919, 7.622, 6.193], [6.469, 1.469, 6.414], [10.181, 4.07, 10.087], [8.963, 3.526, 11.024], [2.333, 10.338, 13.465], [7.737, 0.437, 11.474], [6.96, 5.992, 13.471], [8.874, 3.632, 6.502], [10.361, 4.846, 8.678], [4.125, 5.082, 20.457], [3.841, 4.795, 5.981], [1.033, 4.197, 7.764], [7.846, 0.888, 7.092], [7.256, 1.175, 10.128], [4.753, 10.091, 10.038], [4.77, 3.497, 5.582], [6.945, 5.642, 11.866], [10.114, 0.879, 10.423], [1.833, 1.824, 20.944], [8.081, 8.376, 7.076], [1.217, 0.791, 8.414], [8.32, 4.837, 11.69], [1.856, 8.238, 7.595], [7.148, 4.78, 14.575], [0.592, 10.424, 9.641], [8.982, 2.022, 6.796], [10.392, 9.069, 9.046], [5.6, 4.816, 11.618], [5.47, 8.651, 10.043], [6.973, 5.438, 16.096], [2.26, 1.358, 7.311], [3.602, 4.779, 7.58], [3.718, 9.927, 8.804], [0.889, 0.401, 14.1], [2.317, 4.683, 5.388], [7.772, 2.733, 10.267], [4.573, 3.002, 14.282], [7.567, 8.204, 8.636], [1.594, 2.268, 6.162], [10.159, 4.002, 5.551], [4.715, 6.122, 5.659], [6.066, 3.047, 6.465], [2.997, 5.57, 11.649], [5.65, 0.93, 9.955], [0.318, 7.854, 8.07], [0.245, 6.421, 8.844], [1.62, 9.885, 10.81], [8.157, 9.908, 6.535], [8.317, 0.546, 16.284], [4.162, 3.597, 8.522], [9.548, 2.649, 12.304], [3.549, 7.694, 17.787], [7.372, 3.883, 5.941], [3.384, 2.216, 8.123], [7.768, 0.681, 8.677], [3.17, 9.232, 7.428], [5.41, 7.195, 6.669], [3.89, 3.75, 10.094], [6.936, 6.725, 10.681], [2.667, 9.662, 11.991], [5.585, 6.609, 8.184], [2.811, 0.039, 6.535], [4.062, 10.244, 11.494], [9.612, 7.793, 6.949], [8.996, 4.578, 7.825], [4.389, 8.449, 6.737], [5.712, 3.369, 8.037], [0.991, 1.985, 14.15], [4.127, 0.061, 24.183], [1.154, 10.302, 15.608], [5.6, 0.062, 22.798], [8.558, 10.236, 20.297], [2.835, 8.819, 24.555], [8.12, 7.061, 22.604], [10.143, 10.437, 13.235], [6.669, 5.465, 21.045], [8.533, 5.484, 17.655], [8.123, 3.562, 22.605], [9.518, 8.49, 20.734], [4.128, 3.562, 24.186], [6.712, 5.315, 23.089], [2.363, 3.81, 18.161], [3.55, 10.49, 15.573], [5.595, 7.063, 22.796], [0.028, 1.812, 24.606], [0.028, 8.813, 24.608], [2.642, 0.065, 20.409], [0.956, 3.929, 15.929], [8.972, 3.359, 20.665], [0.464, 8.414, 17.085], [1.688, 5.475, 20.94], [2.874, 0.063, 22.597], [5.275, 8.811, 24.611], [1.113, 7.446, 14.185], [9.379, 3.562, 24.186], [6.916, 10.098, 18.709], [1.461, 5.316, 23.084], [0.328, 3.584, 19.465], [0.518, 1.538, 17.452], [6.073, 1.997, 17.211], [1.465, 1.814, 23.082], [0.344, 7.065, 22.793], [8.624, 4.146, 14.562], [6.715, 1.812, 23.091], [4.504, 10.411, 20.13], [6.93, 2.296, 20.851], [5.865, 3.848, 20.071], [8.277, 6.674, 20.534], [5.599, 3.563, 22.799], [3.354, 1.173, 17.037], [1.464, 8.814, 23.081], [0.348, 0.064, 22.792], [0.026, 5.314, 24.608], [5.273, 5.313, 24.612], [3.281, 8.884, 16.775], [2.46, 3.65, 20.295], [9.377, 7.063, 24.185], [8.126, 0.056, 22.605], [9.427, 5.286, 21.15], [9.334, 3.657, 17.278], [5.621, 9.971, 15.995], [0.431, 8.27, 19.275], [2.872, 3.564, 22.601], [9.382, 0.06, 24.185], [8.086, 5.315, 24.559], [8.088, 1.814, 24.56], [10.462, 3.644, 14.123], [2.832, 5.318, 24.555], [5.465, 4.357, 18.14], [4.156, 2.676, 19.626], [6.713, 8.813, 23.089], [2.868, 7.072, 22.599], [0.347, 3.565, 22.793], [2.836, 1.815, 24.554], [4.124, 7.064, 24.184], [5.276, 1.812, 24.611], [3.156, 6.771, 20.578], [1.842, 8.67, 20.91], [8.086, 8.812, 24.562], [4.109, 2.97, 17.45], [3.966, 3.702, 15.614], [9.663, 6.66, 18.834], [5.651, 9.219, 19.721], [1.683, 9.971, 18.747], [5.791, 5.887, 17.384], [9.473, 1.409, 20.541], [0.48, 7.046, 11.379], [10.389, 7.686, 15.516], [9.792, 6.117, 16.08], [1.672, 6.592, 12.47], [2.823, 8.089, 12.375], [9.007, 8.513, 14.979], [4.295, 6.556, 16.963], [4.466, 1.406, 14.467], [4.52, 7.945, 19.171], [6.106, 3.591, 14.23], [6.882, 8.767, 20.884], [9.702, 9.847, 18.615], [0.555, 10.282, 17.381], [0.556, 3.269, 17.587], [7.043, 6.636, 18.416], [6.766, 0.393, 17.005], [2.253, 7.141, 18.694], [7.892, 4.198, 19.199], [9.353, 0.834, 11.97], [0.915, 5.066, 13.216]]}, "structure_after_r2SCAN": {"cell_angstrom": [10.5, 10.5, 30.0], "elements": "O Si Si Si O O O Si O O O Si Si O Si O Si Si Si O Si O O Si O O O Si Si O O O O O Si O O Si O O Si O O O O Si O O Si O O O O Si O Si O O O Si Si O O Si O O O O O O O O Hf O O Hf O O O O Hf O O Hf Hf O Hf O O O Hf O Hf O O O O O Hf O Hf O O O Hf O O Hf O O Hf Hf O O Hf O O O O Hf Hf O O O O Hf O Hf O O Hf O O O Hf O O O Hf O Hf O O Hf O O Al O Al O O W O W O O O O O O O O Al W O W O O Al O", "tags": "11100011111001000110111001011001110001011000001100101011000001110010000121212211121221122211111221212111221211112122221122111122221211222222112111111111111111111111111111", "positions_angstrom": [[3.66, 3.434, 12.788], [3.966, 4.404, 11.537], [6.333, 7.515, 9.373], [1.159, 3.825, 6.177], [6.919, 7.622, 6.193], [6.469, 1.469, 6.414], [10.142, 4.098, 10.096], [8.875, 3.562, 10.967], [2.19, 10.421, 13.44], [7.636, 0.487, 11.427], [6.83, 6.016, 13.43], [8.874, 3.632, 6.502], [10.361, 4.846, 8.678], [3.738, 5.184, 20.356], [3.841, 4.795, 5.981], [1.033, 4.197, 7.764], [7.846, 0.888, 7.092], [7.18, 1.218, 10.076], [4.724, 10.111, 10.046], [4.77, 3.497, 5.582], [6.846, 5.658, 11.834], [10.06, 0.903, 10.376], [1.447, 1.933, 20.835], [8.081, 8.376, 7.076], [1.217, 0.791, 8.414], [8.226, 4.851, 11.669], [1.856, 8.238, 7.595], [6.945, 4.79, 14.521], [0.557, 10.441, 9.625], [8.982, 2.022, 6.796], [10.392, 9.069, 9.046], [5.495, 4.843, 11.589], [5.482, 8.696, 10.047], [6.655, 5.469, 16.007], [2.26, 1.358, 7.311], [3.602, 4.779, 7.58], [3.718, 9.927, 8.804], [0.715, 0.469, 14.034], [2.317, 4.683, 5.388], [7.697, 2.779, 10.191], [4.371, 3.037, 14.216], [7.567, 8.204, 8.636], [1.594, 2.268, 6.162], [10.159, 4.002, 5.551], [4.715, 6.122, 5.659], [6.066, 3.047, 6.465], [2.906, 5.651, 11.634], [5.577, 0.975, 9.913], [0.318, 7.854, 8.07], [0.245, 6.421, 8.844], [1.572, 9.918, 10.81], [8.157, 9.908, 6.535], [7.998, 0.642, 16.202], [4.162, 3.597, 8.522], [9.424, 2.667, 12.246], [3.191, 7.752, 17.696], [7.372, 3.883, 5.941], [3.384, 2.216, 8.123], [7.768, 0.681, 8.677], [3.17, 9.232, 7.428], [5.41, 7.195, 6.669], [3.805, 3.787, 10.069], [6.883, 6.744, 10.668], [2.602, 9.702, 11.997], [5.585, 6.609, 8.184], [2.811, 0.039, 6.535], [4.016, 10.247, 11.504], [9.612, 7.793, 6.949], [8.996, 4.578, 7.825], [4.389, 8.449, 6.737], [5.712, 3.369, 8.037], [0.812, 2.052, 14.123], [3.713, 0.177, 24.069], [0.884, 10.347, 15.533], [5.186, 0.178, 22.684], [8.173, 10.351, 20.208], [2.421, 8.934, 24.441], [7.706, 7.176, 22.49], [10.012, 10.463, 13.15], [6.27, 5.586, 20.936], [8.182, 5.607, 17.551], [7.709, 3.677, 22.491], [9.131, 8.609, 20.644], [3.714, 3.678, 24.072], [6.298, 5.43, 22.976], [1.998, 3.883, 18.062], [3.296, 10.543, 15.499], [5.181, 7.178, 22.682], [-0.386, 1.927, 24.492], [-0.386, 8.929, 24.494], [2.265, 0.174, 20.298], [0.621, 4.063, 15.857], [8.594, 3.475, 20.563], [0.066, 8.531, 16.992], [1.302, 5.591, 20.821], [2.46, 0.178, 22.483], [4.861, 8.926, 24.497], [0.838, 7.509, 14.114], [8.966, 3.677, 24.072], [6.56, 10.195, 18.616], [1.047, 5.432, 22.97], [-0.045, 3.689, 19.372], [0.122, 1.644, 17.282], [5.721, 2.072, 17.134], [1.051, 1.929, 22.969], [-0.07, 7.181, 22.679], [8.422, 4.159, 14.534], [6.301, 1.928, 22.977], [4.121, 10.476, 20.012], [6.542, 2.408, 20.738], [5.476, 3.96, 19.966], [7.89, 6.779, 20.422], [5.186, 3.678, 22.685], [3.005, 1.255, 16.926], [1.05, 8.93, 22.967], [-0.065, 0.179, 22.678], [-0.388, 5.429, 24.494], [4.859, 5.429, 24.498], [2.966, 8.958, 16.698], [2.077, 3.752, 20.189], [8.963, 7.178, 24.072], [7.712, 0.172, 22.491], [9.037, 5.405, 21.071], [8.961, 3.763, 17.206], [5.326, 9.995, 15.925], [0.041, 8.39, 19.179], [2.458, 3.68, 22.488], [8.968, 0.175, 24.071], [7.672, 5.43, 24.445], [7.674, 1.93, 24.446], [10.258, 3.701, 14.012], [2.418, 5.434, 24.441], [5.096, 4.442, 18.036], [3.778, 2.77, 19.533], [6.299, 8.928, 22.975], [2.454, 7.187, 22.486], [-0.067, 3.68, 22.679], [2.422, 1.931, 24.44], [3.71, 7.18, 24.07], [4.862, 1.928, 24.498], [2.77, 6.873, 20.479], [1.452, 8.786, 20.802], [7.672, 8.927, 24.448], [3.746, 3.045, 17.35], [3.71, 3.767, 15.507], [9.288, 6.785, 18.739], [5.279, 9.302, 19.594], [1.321, 10.09, 18.638], [5.432, 5.949, 17.249], [9.088, 1.52, 20.483], [0.434, 7.12, 11.311], [10.062, 7.812, 15.392], [9.407, 6.269, 15.961], [1.558, 6.653, 12.463], [2.728, 8.146, 12.454], [8.714, 8.653, 14.8], [3.915, 6.6, 16.864], [4.271, 1.449, 14.424], [4.163, 8.006, 19.07], [5.908, 3.606, 14.173], [6.488, 8.87, 20.78], [9.339, 9.985, 18.536], [0.204, 10.389, 17.275], [0.182, 3.374, 17.488], [6.666, 6.737, 18.275], [6.443, 0.48, 16.908], [1.875, 7.244, 18.592], [7.523, 4.34, 19.113], [9.252, 0.86, 11.889], [0.767, 5.113, 13.144]]}, "run_times": ["melt and quench of 2 cells with the learned potential PET-MAD, 64 runs (170 atoms): 2,884 to 5,459 s each on 4 vCPUs (AMD EPYC).", "r²SCAN relaxation, 127 runs (170 atoms): 126 to 1,342 s each on 16 vCPUs (AMD EPYC, Intel Xeon).", "HSE06 single point, 4 runs (170 atoms): 478 to 1,537 s each on 16 vCPUs (AMD EPYC, Intel Xeon)."]}